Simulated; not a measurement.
{"formula": "LiBaCeSe3", "space_group": "Cmcm", "property": "band gap", "method": {"name": "HSE06, without phonons or spin–orbit coupling", "program": "dft", "known_error": "We have no test on such magnets, and in our tests on 44 magnetic insulators of 3d metals HSE06 missed the measured gap by 0.7 eV on average."}, "notes": ["Coordinates of k are in the reciprocal axes of the conventional cell.", "The remaining notes are on the crystal's structure and ground state.", "r²SCAN leaves the 4f electron of trivalent Ce at the Fermi level, which can make an insulator a metal. A partly filled 4f shell has several states in r²SCAN, and a calculation can end in one that is up to 0.1 eV per atom above the lowest.", "r²SCAN+rVV10 can choose the wrong magnetic order, or give one to a crystal that really has none."], "caution": "The crystal's structure or ground state is in some doubt; see the notes after the results.", "structure": {"cell": {"a": 4.349, "b": 13.936, "c": 11.073}, "sites": [["Li", "4c", 0, 0.4715, 0.25], ["Ba", "4c", 0, 0.7472, 0.25], ["Ce", "4a", 0, 0, 0], ["Se", "4c", 0, 0.0716, 0.25], ["Se", "8f", 0, 0.3636, 0.067]], "relaxed_in": "r²SCAN+rVV10", "starting_structure": "a calculated one from the Open Quantum Materials Database"}, "values": {"band_gap_eV": 2.47, "gap_type": "indirect", "valence_top_at": "Γ", "conduction_bottom_at": "zone-boundary point k = (0, 1, 0)", "least_direct_gap_eV": 2.65, "least_direct_gap_at": "zone-boundary point k = (0, 1, 0)"}, "ground_state": {"method": "r²SCAN+rVV10", "program": "dft", "energy_above_hull_meV_per_atom": 0, "band_gap_eV": 0.57, "magnetic_order": "antiferromagnetic", "kind_of_order_is_decided_in_this_method": false}, "notes_on_the_results": {"notes": ["The remaining notes are on the crystal's structure and ground state.", "The magnetic order is undecided, since the lowest states are too close to rank with confidence.", "The gap depends on the order: in r²SCAN+rVV10 and on the same k-points, another state, with a net moment of 1.0 μB per formula unit, has a gap that is 0.06 eV narrower."]}, "run_times": {"this_property": ["HSE06 single point with band energies (12 atoms, 24 k-points, bands at 4 k-points, spin-polarised): 5.4 min on 16 vCPUs (Intel Xeon)."]}}